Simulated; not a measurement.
{"formula": "AgScSnSe3", "space_group": "Cmcm", "property": "band gap", "method": {"name": "HSE06, without phonons or spin–orbit coupling, but for the values that name the coupling", "program": "dft", "known_error": "In our tests on 80 compounds of Cu or Ag, HSE06 missed the measured gap by 0.35 eV on average, and was usually too narrow."}, "notes": ["HSE06's band edges were sought on its k-mesh, at points where the ground state's bands lie at or near their edges, and where its own levels pointed to a narrower gap. So a place that symmetry doesn't fix is usually taken from those bands, and is only rough.", "The change that spin–orbit coupling makes to the gap is from HSE06 made self-consistent with it.", "Coordinates of k are in the reciprocal axes of the conventional cell."], "caution": "The crystal's structure or ground state is in some doubt; see the notes after the results.", "values": {"band_gap_eV": 1.34, "gap_type": "indirect", "valence_top_at": "Γ", "conduction_bottom_at": "zone-boundary point k = (0.5, 0.5, 0.5)", "least_direct_gap_eV": 1.82, "least_direct_gap_at": "near k = (0, 0.67, 0)", "band_gap_with_spin_orbit_eV": 1.32, "least_direct_gap_with_spin_orbit_eV": 1.76}, "structure": {"cell": {"a": 3.925, "b": 14.35, "c": 10.698}, "sites": [["Ag", "4c", 0, 0.3345, 0.25], ["Sc", "4a", 0, 0, 0], ["Sn", "4c", 0, 0.6765, 0.25], ["Se", "4c", 0, 0.0422, 0.25], ["Se", "8f", 0, 0.371, 0.0195]], "relaxed_in": "r²SCAN", "starting_structure": "a calculated one from the Open Quantum Materials Database"}, "ground_state": {"method": "r²SCAN", "program": "dft", "energy_above_hull_meV_per_atom": 50, "band_gap_eV": 0.95, "band_gap_with_spin_orbit_eV": 0.93, "magnetic_order": "none"}, "notes_on_the_results": {"notes": ["The remaining notes are on the crystal's structure and ground state.", "The crystal's relaxation moved far from the starting structure."]}, "run_times": {"this_property": ["HSE06 single point with band energies, 2 runs (12 atoms): 37 s (20 k-points, bands at 3 k-points) and 74 s (81 k-points, bands at 7 k-points) on 16 vCPUs (Intel Xeon).", "HSE06 single point (12 atoms, 81 k-points): 46 s on 16 vCPUs (Intel Xeon).", "HSE06+SOC single point with band energies (12 atoms, 20 k-points, bands at 3 k-points): 1.8 min on 32 vCPUs (Intel Xeon).", "Together these used 1.7 vCPU-hours."]}}